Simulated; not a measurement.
{"material": "amorphous Ge₄₄S₃₁Te₁₈Se₇", "family": "infrared chalcogenide glasses", "design": {"base": "Ge", "second": "Te", "second_percent": 18, "third": "Se", "third_percent": 7, "fourth": "S", "fourth_percent": 31}, "nominal_atomic_percent": {"Ge": 44.0, "S": 31.0, "Se": 7.0, "Te": 18.0}, "method": "One cell of this glass, which learned potentials quenched from the melt and DFT then relaxed. One cell's values scatter about the glass's. The melts were cooled under a load, which was chosen to bring six trial glasses near their measured densities. So fast a quench leaves more disorder than a real glass has, and the composition may really crystallise or unmix. The cells were relaxed in r²SCAN+rVV10 at one k-point, without spin, first by VASP and then more tightly by our DFT code, which moved this cell's atoms by up to 0.44 Å. The density, the neighbours, the spectrum and HSE06's levels are our DFT code's, of the cells as it left them. The moduli, the formation energy and any dielectric constant are VASP's, of the cells as VASP had left them. A cell counts as relaxed if no force is over 0.15 eV/Å. A learned potential proposes how the ions follow a strain or a field, and directions in which it slides are pinned. That can leave one cell's modulus a fifth too high. The moduli are Voigt's averages, an upper bound. Neighbours are counted within 0.4 Å of the sum of their covalent radii but not across four-membered rings, and their means are over the atoms. The mean bond length averages each kind of bond's median. The formation energy is from the elements' crystals and molecules, whose runs had their own cutoff and k-meshes, with no correction. The electrons' responses are plain r²SCAN's. The spectrum is our DFT code's, of independent electrons on a 2×2×2 mesh, with the empty bands raised by HSE06's shift. Tauc's line is fitted where α is 100,000 to 400,000 per cm. The index is at 1550 nm, from that spectrum alone. The index leaves out the defects' absorption, below the Tauc gap or under 0.25 eV in r²SCAN. From that cut up to the foot of the range of Tauc's fit, or to 0.2 eV above the cut if that is higher, ε₂ is capped by a curve of Tauc's form, (1 − cut/E)², which is scaled to meet the spectrum there, so that ε₂ falls to zero with no step. That shape is a choice. The cut, and the share of ε₂ that the cap keeps, are the whole glass's. A nearly gapless cell's index can be a fifth from the others'. In plain r²SCAN this cell's gap is 0.43 eV at Γ, but 0.29 eV on the spectrum's mesh, so a gap at Γ overstates its band gap.", "check_against_measurements": {"summary": "Against measurements on chalcogenide films and glasses, this method's mean error, and its root-mean-square error in a change, were: density 3% low and 4% (32 cases, and 1 with no value); Young's modulus 14% low and 20% (32 cases); index 7% high and 11% (18 cases); dielectric constant κ 4% high and 24% (8 cases, and 2 with no value); Tauc gap 22% low and 29% (27 cases). Over amorphous materials of all sorts, they were 1% high and 2% for 50 bond lengths, and 1% high and 13% for 53 coordination numbers. Between like materials the Tauc gap did no better than predicting no change. There were too few cases to judge dielectric constant κ. No formation energy or thermal conductivity was compared. The check didn't have the cap on the spectrum, or our DFT code's relaxation, spectra and levels, so the errors with those are untested.", "properties": {"density": {"bar": "met", "least_change_taken_as_resolved": "10%"}, "Young's modulus": {"bar": "missed, with an error in a change of 20%, against a bar of 13% and 44% for predicting no change", "least_change_taken_as_resolved": "22%"}, "refractive index": {"bar": "missed, with an error in a change of 11%, against a bar of 3.5% and 22% for predicting no change", "least_change_taken_as_resolved": "13%"}, "mean bond length": {"bar": "missed, with an error in a change of 2.7% among films, against a bar of 2% and 22% for predicting no change", "least_change_taken_as_resolved": "4%"}, "mean coordination number": {"bar": "missed, with an error in a change of 13% (15% among films), against a bar of 10% and 69% for predicting no change", "least_change_taken_as_resolved": "17%"}}, "failed": {"Tauc gap, between like materials": "an error in a change of 29%, against a bar of 9% and 24% for predicting no change"}}, "atoms_in_the_cell": {"Ge": 44, "S": 31, "Se": 7, "Te": 18}, "density_g_per_cm3": 4.389, "youngs_modulus_gpa": null, "mean_coordination": 2.86, "mean_bond_length_angstrom": 2.489, "formation_energy_ev_per_atom": -0.123, "refractive_index": 3.316, "tauc_gap_ev": 1.034, "bulk_modulus_gpa": null, "shear_modulus_gpa": null, "hse06_gap_between_levels_at_gamma_ev": 0.665, "failures": ["It gave no response to a field. As VASP had left it, its gap in r²SCAN is under 0.25 eV, which is too narrow for a finite field."], "structure_from_the_learned_potential": {"cubic_cell_side_angstrom": 13.854, "positions_angstrom": {"Ge": [[12.919, 0.453, 11.014], [3.134, 9.224, 10.913], [7.953, 3.884, 1.399], [4.772, 7.459, 4.352], [8.447, 3.376, 7.584], [3.767, 1.266, 3.874], [4.34, 2.091, 7.728], [3.167, 8.715, 1.172], [9.213, 12.006, 10.654], [0.558, 11.13, 13.541], [4.725, 6.448, 13.183], [12.15, 7.276, 7.737], [9.18, 1.464, 11.198], [0.383, 4.999, 1.588], [9.971, 8.802, 5.599], [12.177, 9.833, 5.09], [2.392, 10.03, 4.416], [11.277, 10.231, 1.728], [4.59, 12.856, 7.172], [6.398, 6.045, 6.333], [0.725, 3.71, 5.242], [5.329, 13.083, 10.481], [12.683, 2.825, 8.622], [8.439, 11.117, 0.067], [8.712, 0.98, 3.079], [12.15, 12.038, 6.306], [6.259, 3.255, 4.236], [10.662, 12.716, 13.533], [8.603, 6.507, 11.51], [9.17, 10.507, 7.199], [13.68, 4.504, 12.425], [12.073, 1.362, 4.258], [1.148, 0.057, 5.735], [6.186, 3.948, 9.93], [3.06, 1.912, 11.478], [8.315, 11.081, 3.559], [1.823, 1.451, 0.974], [13.298, 8.183, 10.755], [6.318, 9.766, 13.017], [11.025, 3.291, 0.77], [5.191, 2.243, 0.436], [5.619, 9.595, 6.754], [11.079, 6.591, 0.026], [13.495, 5.279, 8.232]], "S": [[12.595, 12.084, 0.891], [11.047, 1.269, 2.294], [3.122, 13.052, 5.083], [10.318, 6.81, 6.519], [7.803, 12.72, 12.256], [9.653, 13.807, 9.468], [6.014, 1.077, 4.494], [4.804, 9.825, 4.453], [8.982, 7.282, 13.716], [7.324, 5.35, 8.519], [5.057, 4.212, 5.831], [11.298, 4.955, 12.37], [7.853, 1.603, 0.996], [10.413, 11.746, 3.345], [11.062, 11.346, 11.696], [2.886, 3.166, 13.55], [13.03, 9.448, 3.114], [11.351, 8.046, 9.708], [0.324, 12.492, 7.211], [1.176, 5.451, 6.529], [1.492, 2.082, 6.632], [11.221, 1.004, 12.615], [0.09, 0.215, 3.786], [1.646, 3.822, 3.26], [13.348, 3.019, 0.517], [3.967, 10.769, 7.804], [11.124, 11.173, 8.092], [5.6, 4.074, 2.243], [13.733, 2.731, 10.77], [2.636, 7.874, 12.975], [5.176, 1.088, 11.92]], "Se": [[5.537, 8.258, 1.072], [12.229, 3.618, 5.063], [4.116, 0.292, 1.591], [0.874, 6.391, 10.025], [6.954, 11.972, 1.869], [13.664, 8.767, 6.634], [6.76, 1.881, 8.876]], "Te": [[7.183, 4.285, 12.304], [1.247, 13.638, 12.641], [12.998, 8.236, 13.361], [11.604, 5.63, 2.42], [4.14, 7.29, 7.11], [0.692, 10.432, 10.447], [2.251, 7.412, 3.245], [2.955, 13.851, 9.132], [8.775, 3.747, 4.089], [4.19, 11.294, 12.352], [7.897, 10.118, 9.396], [7.623, 12.136, 5.848], [8.361, 8.458, 3.648], [10.802, 0.409, 6.225], [6.071, 7.77, 11.214], [10.24, 3.579, 9.597], [3.644, 4.092, 9.619], [2.617, 11.115, 1.865]]}}, "structure_relaxed_by_dft": {"cubic_cell_side_angstrom": 13.862, "positions_angstrom": {"Ge": [[12.963, 0.485, 10.989], [3.093, 9.145, 10.859], [7.787, 3.881, 1.423], [4.89, 7.586, 4.228], [8.596, 3.284, 7.563], [3.708, 1.343, 3.88], [4.349, 2.345, 7.722], [3.069, 8.57, 1.132], [9.214, 11.998, 10.757], [0.434, 11.165, 13.503], [4.755, 6.341, 13.227], [12.219, 7.191, 7.766], [9.218, 1.436, 11.23], [0.325, 5.02, 1.587], [10.043, 8.712, 5.623], [12.23, 9.8, 5.172], [2.164, 10.005, 4.293], [11.284, 10.215, 1.764], [4.498, 13.083, 7.097], [6.785, 6.035, 6.302], [0.697, 3.741, 5.23], [5.329, 13.163, 10.433], [12.772, 2.721, 8.612], [8.359, 11.032, 0.072], [8.656, 0.979, 3.122], [12.139, 12.026, 6.324], [6.218, 3.317, 4.306], [10.619, 12.792, 13.661], [8.699, 6.533, 11.544], [9.245, 10.319, 7.327], [13.725, 4.549, 12.426], [11.973, 1.371, 4.297], [1.088, 0.099, 5.757], [6.404, 3.937, 9.904], [3.133, 2.065, 11.436], [8.253, 10.984, 3.524], [1.711, 1.351, 0.954], [13.345, 8.151, 10.769], [6.25, 9.714, 12.973], [11.015, 3.229, 0.611], [5.088, 2.229, 0.423], [5.451, 9.99, 6.439], [11.11, 6.6, 0.05], [13.582, 5.2, 8.232]], "S": [[12.588, 12.112, 0.987], [10.984, 1.339, 2.323], [3.057, 13.101, 5.06], [10.424, 6.706, 6.495], [7.738, 12.671, 12.314], [9.587, 13.75, 9.493], [5.96, 1.144, 4.598], [4.684, 10.021, 4.266], [9.022, 7.314, 13.764], [7.557, 5.341, 8.46], [5.113, 4.442, 5.878], [11.323, 5.032, 12.323], [7.786, 1.585, 1.063], [10.313, 11.737, 3.376], [11.057, 11.381, 11.823], [2.782, 3.132, 13.586], [13.056, 9.426, 3.189], [11.392, 7.972, 9.724], [0.246, 12.618, 7.296], [1.236, 5.473, 6.505], [1.508, 2.124, 6.601], [11.271, 1.042, 12.603], [13.829, 0.191, 3.842], [1.55, 3.787, 3.23], [13.349, 3.037, 0.474], [4.002, 10.96, 7.792], [11.148, 11.14, 8.146], [5.503, 4.077, 2.316], [13.79, 2.748, 10.772], [2.652, 7.718, 12.927], [5.215, 1.112, 11.912]], "Se": [[5.481, 8.241, 1.072], [12.197, 3.593, 5.184], [4.063, 0.294, 1.638], [0.932, 6.356, 10.025], [6.848, 11.906, 1.891], [13.707, 8.747, 6.711], [6.77, 1.848, 8.749]], "Te": [[7.394, 4.22, 12.306], [1.259, 13.61, 12.564], [13.011, 8.287, 13.392], [11.574, 5.582, 2.425], [4.681, 7.524, 7.11], [0.722, 10.417, 10.404], [2.273, 7.356, 3.353], [2.972, 0.196, 9.105], [8.737, 3.794, 4.09], [4.157, 11.249, 12.221], [7.961, 10.032, 9.531], [7.543, 11.918, 5.954], [8.412, 8.377, 3.653], [10.621, 0.3, 6.198], [6.099, 7.655, 11.248], [10.338, 3.491, 9.623], [3.86, 4.329, 9.668], [2.482, 11.004, 1.72]]}}, "structure_as_vasp_had_left_it": {"cubic_cell_side_angstrom": 13.84, "positions_angstrom": {"Ge": [[12.937, 0.485, 10.889], [3.165, 9.116, 10.789], [7.824, 3.91, 1.478], [4.775, 7.5, 4.302], [8.499, 3.355, 7.551], [3.696, 1.321, 3.954], [4.311, 2.385, 7.79], [3.095, 8.513, 1.084], [9.222, 11.977, 10.708], [0.406, 11.15, 13.468], [4.809, 6.29, 13.162], [12.181, 7.236, 7.763], [9.205, 1.44, 11.188], [0.375, 4.961, 1.545], [9.972, 8.748, 5.607], [12.173, 9.81, 5.152], [2.165, 9.961, 4.281], [11.235, 10.228, 1.742], [4.484, 12.906, 7.192], [6.534, 6.126, 6.378], [0.724, 3.731, 5.197], [5.378, 13.146, 10.452], [12.743, 2.753, 8.539], [8.36, 11.038, 0.08], [8.676, 0.977, 3.169], [12.096, 12.041, 6.297], [6.222, 3.303, 4.343], [10.617, 12.794, 13.618], [8.747, 6.502, 11.477], [9.14, 10.407, 7.24], [13.787, 4.521, 12.376], [11.989, 1.385, 4.27], [1.098, 0.086, 5.765], [6.385, 3.919, 9.965], [3.137, 2.071, 11.487], [8.19, 10.99, 3.527], [1.734, 1.307, 0.867], [13.364, 8.177, 10.769], [6.299, 9.659, 12.951], [11.023, 3.231, 0.561], [5.159, 2.214, 0.493], [5.433, 9.765, 6.579], [11.152, 6.597, 0.023], [13.553, 5.235, 8.189]], "S": [[12.59, 12.119, 0.987], [10.969, 1.352, 2.3], [3.069, 13.043, 5.099], [10.351, 6.758, 6.537], [7.758, 12.673, 12.28], [9.596, 13.743, 9.449], [5.952, 1.121, 4.643], [4.635, 9.915, 4.333], [9.089, 7.366, 13.668], [7.439, 5.368, 8.492], [5.038, 4.384, 5.873], [11.387, 5.036, 12.258], [7.769, 1.606, 1.109], [10.258, 11.749, 3.342], [11.066, 11.366, 11.791], [2.789, 3.151, 13.627], [12.967, 9.382, 3.158], [11.396, 8.021, 9.747], [0.214, 12.619, 7.31], [1.225, 5.499, 6.445], [1.503, 2.126, 6.604], [11.28, 1.053, 12.538], [0.006, 0.195, 3.822], [1.588, 3.693, 3.192], [13.356, 2.983, 0.444], [3.89, 10.818, 7.837], [11.088, 11.119, 8.092], [5.537, 4.088, 2.34], [13.799, 2.74, 10.69], [2.697, 7.672, 12.851], [5.241, 1.113, 11.942]], "Se": [[5.509, 8.191, 1.056], [12.204, 3.62, 5.132], [4.042, 0.302, 1.691], [0.94, 6.362, 10.003], [6.802, 11.895, 1.856], [13.676, 8.768, 6.686], [6.74, 1.845, 8.754]], "Te": [[7.444, 4.217, 12.35], [1.308, 13.537, 12.422], [13.085, 8.278, 13.42], [11.587, 5.554, 2.393], [4.258, 7.366, 7.144], [0.789, 10.434, 10.392], [2.207, 7.315, 3.279], [2.98, 0.184, 9.141], [8.742, 3.804, 4.16], [4.214, 11.201, 12.203], [7.925, 10.048, 9.478], [7.505, 12.035, 5.893], [8.427, 8.381, 3.574], [10.621, 0.369, 6.178], [6.143, 7.632, 11.189], [10.299, 3.521, 9.575], [3.84, 4.346, 9.763], [2.449, 10.943, 1.668]]}}, "notes_on_the_results": {"why_null": "Values of youngs_modulus_gpa, bulk_modulus_gpa and shear_modulus_gpa that aren't known to be sound are left out."}, "run_times": ["melt and quench on a learned NEP in LAMMPS, and an anneal on PET-MAD-S 1.6, 6 runs (100 atoms): 1,079 to 1,252 s each on 4 vCPUs (AMD EPYC).", "r²SCAN+rVV10 relaxation in our DFT code, 6 runs (100 atoms): 59 to 153 s each on 8 vCPUs (AMD EPYC).", "r²SCAN optical spectrum and HSE06 levels in our DFT code, 6 runs (100 atoms): 89 to 244 s each on 16 vCPUs (AMD EPYC, Intel Xeon)."]}